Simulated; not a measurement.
{"material": "amorphous Ti₀.₇Sc₀.₃O₁.₁₃N₀.₄₈ on GaN", "family": "amorphous insulators on GaN and silicon carbide", "design": {"channel": "GaN", "host": "Ti", "guest": "Sc", "share": 0.3, "nitrogen": 0.3}, "what": "one periodic stack of amorphous Ti₀.₇Sc₀.₃O₁.₁₃N₀.₄₈ and GaN(0001), with two interfaces", "formula": "Ga120Sc13Ti30H18N143O54", "method": "Quenched from the melt with the learned potential PET-MAD, and partly relaxed in r²SCAN with the channel's inner planes held. The barriers use this stack's line-up, HSE06 edges for the channel, and dielectric-dependent PBE0 edges for the vibrating glass. The channel is two mirrored halves, whose backs are capped with hydrogen and face each other across a gap.", "check_against_measurements": {"summary": "Barriers for holes were compared with 18 photoemission values from three groups, mostly of simple oxides on GaN. A change of insulator within one group's values was 0.63 eV off, against 1.03 eV for predicting no change, but among the metal oxides alone it was hardly better than predicting no change. Barriers for electrons failed the same check (1.6 eV off, no better than no change), and oxynitrides, the interface's own dipole and the other properties are unchecked.", "properties": {"barrier for holes": {"bar": "missed, with an error in a change of 0.63 eV, where 0.5 was allowed and predicting no change gives 1.03", "least_change_taken_as_resolved": "0.65 eV"}}, "failed": {"barrier for electrons": "an error in a change of 1.63 eV, against a bar of 0.50 and 1.60 for predicting no change"}}, "known_limit": "Against 12 measured cases on GaN and SiC, ten of this method's conduction edges were within about 0.8 eV, as often high as low. MgO's was about 3 eV too low, and that of an oxide of Al and Ti 1.5 eV too high. So a change in the barrier for electrons between insulators was no better than predicting none.", "caveats": ["By our own rule, a cell is partly crystallised if its cations' strongest Bragg peak is over half a perfect crystal's. Glassy ones have 0.15 to 0.4 of it, and some lie between.", "The hybrid's gaps of these glasses can miss those of real films by about 2 eV either way. Silica's is 9.9 eV against a measured 8.9 (Afanas'ev and Stesmans, 2000), and MgO's barriers on GaN are 2.3 eV for holes and 0.1 for electrons, against a measured 1.2 and 2.8 (Supardan and colleagues, 2019)."], "against_photoemission": "This very pair wasn't compared. In the check's TiO₂ on GaN, the insulator's conduction edge over the channel's valence edge is 0.53 eV above one group's measured value, and the barrier for holes is 0.34 eV above one group's measured value. Nitrogen moves the valence edge, and this design may miss by another amount.", "quench_ps": 13.8, "partly_crystallised": false, "strongest_bragg_peak_of_the_cations": 0.281, "barriers_ev": {"electrons": 0.036, "holes": 0.124}, "r2scan_gap_at_one_k_point_ev": 1.797, "largest_force_left_ev_angstrom": 0.113, "structure_from_learned_potential": {"lattice_angstrom": [[9.567, 5.524, 0.0], [-9.567, 5.524, 0.0], [0.0, 0.0, 44.158]], "sites_fractional": [["Ga", 0.996, 0.4966, 0.6348], ["Ga", 0.1651, 0.8354, 0.6359], ["Ga", 0.9981, 0.9997, 0.6349], ["Ga", 0.1654, 0.3333, 0.6341], ["Ga", 0.3329, 0.6666, 0.6377], ["Ga", 0.3314, 0.1671, 0.6336], ["Ga", 0.4986, 0.4992, 0.6346], ["Ga", 0.6709, 0.8303, 0.6345], ["Ga", 0.4969, 0.0017, 0.635], ["Ga", 0.6641, 0.3328, 0.636], ["Ga", 0.8325, 0.6622, 0.6364], ["Ga", 0.8338, 0.1667, 0.6348], ["N", 0.1667, 0.668, 0.6222], ["N", 0.3294, 0.9992, 0.6198], ["N", 0.1649, 0.166, 0.62], ["N", 0.3335, 0.5028, 0.6208], ["N", 0.5008, 0.8332, 0.6233], ["N", 0.4987, 0.332, 0.6204], ["N", 0.6679, 0.6639, 0.6202], ["N", 0.8325, 0.9989, 0.62], ["N", 0.665, 0.1665, 0.6215], ["N", 0.8308, 0.4974, 0.6204], ["N", 0.9967, 0.8314, 0.6214], ["N", 0.9982, 0.3321, 0.6197], ["Ga", 0.167, 0.667, 0.5773], ["Ga", 0.3324, 0.9997, 0.5761], ["Ga", 0.1663, 0.1665, 0.5761], ["Ga", 0.3335, 0.5008, 0.5767], ["Ga", 0.4998, 0.8328, 0.5774], ["Ga", 0.5003, 0.3333, 0.5764], ["Ga", 0.6674, 0.6662, 0.5764], ["Ga", 0.8335, 0.0, 0.5763], ["Ga", 0.6667, 0.1671, 0.5769], ["Ga", 0.8329, 0.4998, 0.5766], ["Ga", 0.9994, 0.8329, 0.5769], ["Ga", 0.9997, 0.3331, 0.5761], ["N", 0.0, 0.5, 0.5621], ["N", 0.1667, 0.8333, 0.5621], ["N", 0.0, 0.0, 0.5621], ["N", 0.1667, 0.3333, 0.5621], ["N", 0.3333, 0.6667, 0.5621], ["N", 0.3333, 0.1667, 0.5621], ["N", 0.5, 0.5, 0.5621], ["N", 0.6667, 0.8333, 0.5621], ["N", 0.5, 0.0, 0.5621], ["N", 0.6667, 0.3333, 0.5621], ["N", 0.8333, 0.6667, 0.5621], ["N", 0.8333, 0.1667, 0.5621], ["Ga", 0.0, 0.5, 0.5178], ["Ga", 0.1667, 0.8333, 0.5178], ["Ga", 0.0, 0.0, 0.5178], ["Ga", 0.1667, 0.3333, 0.5178], ["Ga", 0.3333, 0.6667, 0.5178], ["Ga", 0.3333, 0.1667, 0.5178], ["Ga", 0.5, 0.5, 0.5178], ["Ga", 0.6667, 0.8333, 0.5178], ["Ga", 0.5, 0.0, 0.5178], ["Ga", 0.6667, 0.3333, 0.5178], ["Ga", 0.8333, 0.6667, 0.5178], ["Ga", 0.8333, 0.1667, 0.5178], ["N", 0.1667, 0.6667, 0.5033], ["N", 0.3333, 1.0, 0.5033], ["N", 0.1667, 0.1667, 0.5033], ["N", 0.3333, 0.5, 0.5033], ["N", 0.5, 0.8333, 0.5033], ["N", 0.5, 0.3333, 0.5033], ["N", 0.6667, 0.6667, 0.5033], ["N", 0.8333, 1.0, 0.5033], ["N", 0.6667, 0.1667, 0.5033], ["N", 0.8333, 0.5, 0.5033], ["N", 0.0, 0.8333, 0.5033], ["N", 1.0, 0.3333, 0.5033], ["Ga", 0.1667, 0.6667, 0.4589], ["Ga", 0.3333, 1.0, 0.4589], ["Ga", 0.1667, 0.1667, 0.4589], ["Ga", 0.3333, 0.5, 0.4589], ["Ga", 0.5, 0.8333, 0.4589], ["Ga", 0.5, 0.3333, 0.4589], ["Ga", 0.6667, 0.6667, 0.4589], ["Ga", 0.8333, 1.0, 0.4589], ["Ga", 0.6667, 0.1667, 0.4589], ["Ga", 0.8333, 0.5, 0.4589], ["Ga", 0.0, 0.8333, 0.4589], ["Ga", 1.0, 0.3333, 0.4589], ["N", 0.0, 0.5, 0.4445], ["N", 0.1667, 0.8333, 0.4445], ["N", 0.0, 0.0, 0.4445], ["N", 0.1667, 0.3333, 0.4445], ["N", 0.3333, 0.6667, 0.4445], ["N", 0.3333, 0.1667, 0.4445], ["N", 0.5, 0.5, 0.4445], ["N", 0.6667, 0.8333, 0.4445], ["N", 0.5, 0.0, 0.4445], ["N", 0.6667, 0.3333, 0.4445], ["N", 0.8333, 0.6667, 0.4445], ["N", 0.8333, 0.1667, 0.4445], ["Ga", 0.0, 0.5, 0.4001], ["Ga", 0.1667, 0.8333, 0.4001], ["Ga", 0.0, 0.0, 0.4001], ["Ga", 0.1667, 0.3333, 0.4001], ["Ga", 0.3333, 0.6667, 0.4001], ["Ga", 0.3333, 0.1667, 0.4001], ["Ga", 0.5, 0.5, 0.4001], ["Ga", 0.6667, 0.8333, 0.4001], ["Ga", 0.5, 0.0, 0.4001], ["Ga", 0.6667, 0.3333, 0.4001], ["Ga", 0.8333, 0.6667, 0.4001], ["Ga", 0.8333, 0.1667, 0.4001], ["N", 0.1667, 0.6667, 0.3856], ["N", 0.3333, 1.0, 0.3856], ["N", 0.1667, 0.1667, 0.3856], ["N", 0.3333, 0.5, 0.3856], ["N", 0.5, 0.8333, 0.3856], ["N", 0.5, 0.3333, 0.3856], ["N", 0.6667, 0.6667, 0.3856], ["N", 0.8333, 1.0, 0.3856], ["N", 0.6667, 0.1667, 0.3856], ["N", 0.8333, 0.5, 0.3856], ["N", 0.0, 0.8333, 0.3856], ["N", 1.0, 0.3333, 0.3856], ["H", 0.3333, 1.0, 0.3625], ["H", 0.1667, 0.1667, 0.3625], ["H", 0.3333, 0.5, 0.3625], ["H", 0.5, 0.8333, 0.3625], ["H", 0.6667, 0.6667, 0.3625], ["H", 0.6667, 0.1667, 0.3625], ["H", 0.8333, 0.5, 0.3625], ["H", 0.0, 0.8333, 0.3625], ["H", 1.0, 0.3333, 0.3625], ["Ga", 0.0028, 0.5007, 0.0038], ["Ga", 0.1753, 0.8419, 0.0004], ["Ga", 0.0002, 0.999, 0.0016], ["Ga", 0.1676, 0.3368, 0.9992], ["Ga", 0.3386, 0.6686, 0.9987], ["Ga", 0.3357, 0.1667, 0.9992], ["Ga", 0.4985, 0.4979, 0.9995], ["Ga", 0.668, 0.833, 1.0], ["Ga", 0.5061, 0.0044, 0.9995], ["Ga", 0.6673, 0.3353, 0.0004], ["Ga", 0.8354, 0.6672, 0.9996], ["Ga", 0.8381, 0.1726, 0.9997], ["N", 0.1729, 0.6718, 0.0141], ["N", 0.3405, 0.0045, 0.0148], ["N", 0.1683, 0.1684, 0.0138], ["N", 0.3341, 0.501, 0.0144], ["N", 0.5033, 0.8362, 0.0141], ["N", 0.5001, 0.3333, 0.0148], ["N", 0.6664, 0.6651, 0.0139], ["N", 0.8335, 0.0024, 0.0141], ["N", 0.6704, 0.1703, 0.0145], ["N", 0.8337, 0.5008, 0.0149], ["N", 0.0043, 0.8345, 0.0151], ["N", 0.0032, 0.3344, 0.016], ["Ga", 0.1687, 0.6682, 0.0587], ["Ga", 0.3346, 0.0009, 0.0588], ["Ga", 0.1674, 0.1674, 0.0584], ["Ga", 0.3334, 0.5002, 0.0585], ["Ga", 0.5003, 0.8337, 0.0585], ["Ga", 0.4998, 0.3333, 0.0587], ["Ga", 0.6664, 0.6662, 0.0584], ["Ga", 0.833, 0.0005, 0.0587], ["Ga", 0.6672, 0.1671, 0.0586], ["Ga", 0.8327, 0.5, 0.0591], ["Ga", 0.0007, 0.8332, 0.059], ["Ga", 0.0006, 0.3326, 0.0595], ["N", 0.0, 0.5, 0.0733], ["N", 0.1667, 0.8333, 0.0733], ["N", 0.0, 0.0, 0.0733], ["N", 0.1667, 0.3333, 0.0733], ["N", 0.3333, 0.6667, 0.0733], ["N", 0.3333, 0.1667, 0.0733], ["N", 0.5, 0.5, 0.0733], ["N", 0.6667, 0.8333, 0.0733], ["N", 0.5, 0.0, 0.0733], ["N", 0.6667, 0.3333, 0.0733], ["N", 0.8333, 0.6667, 0.0733], ["N", 0.8333, 0.1667, 0.0733], ["Ga", 0.0, 0.5, 0.1176], ["Ga", 0.1667, 0.8333, 0.1176], ["Ga", 0.0, 0.0, 0.1176], ["Ga", 0.1667, 0.3333, 0.1176], ["Ga", 0.3333, 0.6667, 0.1176], ["Ga", 0.3333, 0.1667, 0.1176], ["Ga", 0.5, 0.5, 0.1176], ["Ga", 0.6667, 0.8333, 0.1176], ["Ga", 0.5, 0.0, 0.1176], ["Ga", 0.6667, 0.3333, 0.1176], ["Ga", 0.8333, 0.6667, 0.1176], ["Ga", 0.8333, 0.1667, 0.1176], ["N", 0.1667, 0.6667, 0.1321], ["N", 0.3333, 1.0, 0.1321], ["N", 0.1667, 0.1667, 0.1321], ["N", 0.3333, 0.5, 0.1321], ["N", 0.5, 0.8333, 0.1321], ["N", 0.5, 0.3333, 0.1321], ["N", 0.6667, 0.6667, 0.1321], ["N", 0.8333, 1.0, 0.1321], ["N", 0.6667, 0.1667, 0.1321], ["N", 0.8333, 0.5, 0.1321], ["N", 0.0, 0.8333, 0.1321], ["N", 1.0, 0.3333, 0.1321], ["Ga", 0.1667, 0.6667, 0.1764], ["Ga", 0.3333, 1.0, 0.1764], ["Ga", 0.1667, 0.1667, 0.1764], ["Ga", 0.3333, 0.5, 0.1764], ["Ga", 0.5, 0.8333, 0.1764], ["Ga", 0.5, 0.3333, 0.1764], ["Ga", 0.6667, 0.6667, 0.1764], ["Ga", 0.8333, 1.0, 0.1764], ["Ga", 0.6667, 0.1667, 0.1764], ["Ga", 0.8333, 0.5, 0.1764], ["Ga", 0.0, 0.8333, 0.1764], ["Ga", 1.0, 0.3333, 0.1764], ["N", 0.0, 0.5, 0.1909], ["N", 0.1667, 0.8333, 0.1909], ["N", 0.0, 0.0, 0.1909], ["N", 0.1667, 0.3333, 0.1909], ["N", 0.3333, 0.6667, 0.1909], ["N", 0.3333, 0.1667, 0.1909], ["N", 0.5, 0.5, 0.1909], ["N", 0.6667, 0.8333, 0.1909], ["N", 0.5, 0.0, 0.1909], ["N", 0.6667, 0.3333, 0.1909], ["N", 0.8333, 0.6667, 0.1909], ["N", 0.8333, 0.1667, 0.1909], ["Ga", 0.0, 0.5, 0.2353], ["Ga", 0.1667, 0.8333, 0.2353], ["Ga", 0.0, 0.0, 0.2353], ["Ga", 0.1667, 0.3333, 0.2353], ["Ga", 0.3333, 0.6667, 0.2353], ["Ga", 0.3333, 0.1667, 0.2353], ["Ga", 0.5, 0.5, 0.2353], ["Ga", 0.6667, 0.8333, 0.2353], ["Ga", 0.5, 0.0, 0.2353], ["Ga", 0.6667, 0.3333, 0.2353], ["Ga", 0.8333, 0.6667, 0.2353], ["Ga", 0.8333, 0.1667, 0.2353], ["N", 0.1667, 0.6667, 0.2498], ["N", 0.3333, 1.0, 0.2498], ["N", 0.1667, 0.1667, 0.2498], ["N", 0.3333, 0.5, 0.2498], ["N", 0.5, 0.8333, 0.2498], ["N", 0.5, 0.3333, 0.2498], ["N", 0.6667, 0.6667, 0.2498], ["N", 0.8333, 1.0, 0.2498], ["N", 0.6667, 0.1667, 0.2498], ["N", 0.8333, 0.5, 0.2498], ["N", 0.0, 0.8333, 0.2498], ["N", 1.0, 0.3333, 0.2498], ["H", 0.3333, 1.0, 0.2729], ["H", 0.1667, 0.1667, 0.2729], ["H", 0.3333, 0.5, 0.2729], ["H", 0.5, 0.8333, 0.2729], ["H", 0.6667, 0.6667, 0.2729], ["H", 0.6667, 0.1667, 0.2729], ["H", 0.8333, 0.5, 0.2729], ["H", 0.0, 0.8333, 0.2729], ["H", 1.0, 0.3333, 0.2729], ["O", 0.6691, 0.2596, 0.8054], ["O", 0.0085, 0.1474, 0.9016], ["O", 0.4459, 0.008, 0.6747], ["Ti", 0.9716, 0.4466, 0.7576], ["Sc", 0.4414, 0.1742, 0.8226], ["Ti", 0.3229, 0.0107, 0.9277], ["N", 0.3042, 0.3027, 0.904], ["N", 0.4337, 0.5077, 0.8497], ["Ti", 0.332, 0.0136, 0.7009], ["O", 0.9291, 0.5335, 0.7881], ["N", 0.5082, 0.8477, 0.767], ["O", 0.9663, 0.8184, 0.8356], ["Sc", 0.9882, 0.4733, 0.8738], ["Sc", 0.777, 0.5971, 0.8856], ["N", 0.2975, 0.2195, 0.8449], ["N", 0.1609, 0.5158, 0.9062], ["O", 0.5663, 0.6779, 0.7305], ["Ti", 0.294, 0.6871, 0.8871], ["Ti", 0.5446, 0.6948, 0.8602], ["N", 0.3282, 0.1548, 0.9557], ["O", 0.9777, 0.651, 0.8993], ["O", 0.8516, 0.5118, 0.8533], ["O", 0.8709, 0.3421, 0.9079], ["N", 0.0396, 0.1716, 0.7294], ["Ti", 0.15, 0.1752, 0.6961], ["O", 0.1441, 0.4769, 0.7354], ["O", 0.3768, 0.6729, 0.9577], ["Sc", 0.0818, 0.8285, 0.8719], ["Sc", 0.5231, 0.8489, 0.9341], ["Sc", 0.7377, 0.464, 0.8168], ["O", 0.3072, 0.8658, 0.7287], ["O", 0.3655, 0.5291, 0.783], ["O", 0.1766, 0.0356, 0.7276], ["Ti", 0.4926, 0.3189, 0.9364], ["N", 0.1557, 0.3412, 0.9559], ["O", 0.0134, 0.5088, 0.9616], ["Ti", 0.3156, 0.8403, 0.835], ["Ti", 0.831, 0.4554, 0.7002], ["Sc", 0.5465, 0.5327, 0.7632], ["N", 0.4184, 0.7471, 0.8441], ["O", 0.6429, 0.3261, 0.958], ["O", 0.9872, 0.9912, 0.959], ["Ti", 0.1694, 0.1533, 0.8776], ["Ti", 0.099, 0.0014, 0.8142], ["Sc", 0.3023, 0.3763, 0.817], ["N", 0.1601, 0.1639, 0.7814], ["N", 0.0868, 0.8625, 0.7774], ["N", 0.9986, 0.0667, 0.8413], ["O", 0.4922, 0.1648, 0.9125], ["O", 0.8485, 0.8042, 0.9011], ["N", 0.1641, 0.3367, 0.6769], ["O", 0.7108, 0.8198, 0.6761], ["O", 0.4529, 0.3324, 0.7872], ["Ti", 0.8388, 0.8285, 0.941], ["Ti", 0.4825, 0.3464, 0.7027], ["O", 0.68, 0.8306, 0.9571], ["O", 0.4504, 0.1745, 0.7256], ["Ti", 0.977, 0.2128, 0.821], ["N", 0.1856, 0.0106, 0.9007], ["N", 0.3346, 0.3341, 0.7311], ["O", 0.8282, 0.3445, 0.7335], ["O", 0.3138, 0.6517, 0.6812], ["Ti", 0.9967, 0.7588, 0.7037], ["Ti", 0.8098, 0.8432, 0.8301], ["N", 0.9769, 0.617, 0.7315], ["Ti", 0.7793, 0.9939, 0.6986], ["Ti", 0.2624, 0.881, 0.7687], ["Ti", 0.4501, 0.3732, 0.8712], ["Sc", 0.4507, 0.7839, 0.7215], ["O", 0.7092, 0.6668, 0.8504], ["O", 0.2715, 0.7592, 0.7968], ["O", 0.6975, 0.0295, 0.9076], ["O", 0.7714, 0.0748, 0.7985], ["O", 0.0135, 0.321, 0.7802], ["Ti", 0.4398, 0.7131, 0.7985], ["Ti", 0.8376, 0.0717, 0.8803], ["O", 0.9058, 0.8052, 0.7331], ["Ti", 0.6602, 0.6425, 0.6985], ["O", 0.8517, 0.2174, 0.9587], ["O", 0.8151, 0.9671, 0.7401], ["O", 0.3514, 0.8488, 0.9097], ["Ti", 0.6965, 0.9124, 0.7746], ["N", 0.9852, 0.4774, 0.6778], ["N", 0.6289, 0.7649, 0.8047], ["O", 0.7221, 0.9048, 0.8581], ["O", 0.902, 0.9274, 0.7903], ["O", 0.1265, 0.3642, 0.8351], ["O", 0.3248, 0.1782, 0.6768], ["O", 0.0054, 0.0197, 0.677], ["O", 0.7387, 0.6009, 0.7832], ["Ti", 0.0158, 0.3746, 0.9368], ["O", 0.4713, 0.4601, 0.9578], ["O", 0.3684, 0.0585, 0.7812], ["N", 0.5174, 0.5031, 0.677], ["O", 0.8275, 0.1424, 0.6757], ["O", 0.6611, 0.343, 0.6785], ["Sc", 0.0281, 0.6794, 0.942], ["O", 0.2297, 0.9608, 0.8347], ["Ti", 0.923, 0.6873, 0.7666], ["Ti", 0.3393, 0.1977, 0.7574], ["Sc", 0.3328, 0.4969, 0.9313], ["O", 0.6363, 0.4843, 0.7257], ["O", 0.5731, 0.3481, 0.8461], ["Sc", 0.6875, 0.1884, 0.9312], ["Ti", 0.0075, 0.9979, 0.7521], ["O", 0.4727, 0.684, 0.9003], ["O", 0.1928, 0.8553, 0.9578], ["O", 0.1591, 0.8612, 0.6782], ["O", 0.5925, 0.4544, 0.9033], ["O", 0.5277, 0.0107, 0.9574], ["O", 0.497, 0.0275, 0.8375], ["Sc", 0.1496, 0.1616, 0.9389], ["Ti", 0.1526, 0.3109, 0.7539], ["N", 0.8562, 0.686, 0.9572], ["Ti", 0.6821, 0.1289, 0.8256], ["Ti", 0.1514, 0.4853, 0.6933], ["N", 0.84, 0.6451, 0.6804], ["N", 0.1744, 0.7103, 0.86], ["O", 0.6063, 0.9497, 0.7069], ["N", 0.8464, 0.2097, 0.8512]]}, "structure_after_r2scan": {"lattice_angstrom": [[9.567, 5.524, 0.0], [-9.567, 5.524, 0.0], [0.0, 0.0, 44.158]], "sites_fractional": [["Ga", 0.9946, 0.4956, 0.6349], ["Ga", 0.1638, 0.835, 0.636], ["Ga", 0.9969, 0.9993, 0.6349], ["Ga", 0.1643, 0.3329, 0.6343], ["Ga", 0.3312, 0.6657, 0.6378], ["Ga", 0.33, 0.1664, 0.6339], ["Ga", 0.4976, 0.4985, 0.6346], ["Ga", 0.6699, 0.8299, 0.6345], ["Ga", 0.4954, 0.001, 0.6354], ["Ga", 0.6631, 0.3317, 0.636], ["Ga", 0.8318, 0.6615, 0.6365], ["Ga", 0.8323, 0.1655, 0.635], ["N", 0.1656, 0.6676, 0.6222], ["N", 0.3283, 0.999, 0.62], ["N", 0.1639, 0.1657, 0.6201], ["N", 0.3325, 0.5026, 0.6208], ["N", 0.4996, 0.8326, 0.6234], ["N", 0.4976, 0.3311, 0.6205], ["N", 0.6671, 0.6636, 0.6203], ["N", 0.8313, 0.9983, 0.62], ["N", 0.6636, 0.1654, 0.6215], ["N", 0.8296, 0.4966, 0.6204], ["N", 0.9959, 0.8312, 0.6214], ["N", 0.9971, 0.3313, 0.6198], ["Ga", 0.1668, 0.667, 0.5774], ["Ga", 0.3322, 0.9997, 0.5763], ["Ga", 0.1663, 0.1666, 0.5763], ["Ga", 0.3334, 0.5008, 0.5767], ["Ga", 0.4997, 0.8329, 0.5775], ["Ga", 0.5001, 0.3331, 0.5765], ["Ga", 0.6674, 0.6662, 0.5765], ["Ga", 0.8335, 0.0, 0.5763], ["Ga", 0.6665, 0.1669, 0.577], ["Ga", 0.8328, 0.4997, 0.5766], ["Ga", 0.9992, 0.8328, 0.577], ["Ga", 0.9995, 0.333, 0.5763], ["N", 0.0, 0.5, 0.5621], ["N", 0.1667, 0.8333, 0.5621], ["N", 0.0, 0.0, 0.5621], ["N", 0.1667, 0.3333, 0.5621], ["N", 0.3333, 0.6667, 0.5621], ["N", 0.3333, 0.1667, 0.5621], ["N", 0.5, 0.5, 0.5621], ["N", 0.6667, 0.8333, 0.5621], ["N", 0.5, 0.0, 0.5621], ["N", 0.6667, 0.3333, 0.5621], ["N", 0.8333, 0.6667, 0.5621], ["N", 0.8333, 0.1667, 0.5621], ["Ga", 0.0, 0.5, 0.5178], ["Ga", 0.1667, 0.8333, 0.5178], ["Ga", 0.0, 0.0, 0.5178], ["Ga", 0.1667, 0.3333, 0.5178], ["Ga", 0.3333, 0.6667, 0.5178], ["Ga", 0.3333, 0.1667, 0.5178], ["Ga", 0.5, 0.5, 0.5178], ["Ga", 0.6667, 0.8333, 0.5178], ["Ga", 0.5, 0.0, 0.5178], ["Ga", 0.6667, 0.3333, 0.5178], ["Ga", 0.8333, 0.6667, 0.5178], ["Ga", 0.8333, 0.1667, 0.5178], ["N", 0.1667, 0.6667, 0.5033], ["N", 0.3333, 1.0, 0.5033], ["N", 0.1667, 0.1667, 0.5033], ["N", 0.3333, 0.5, 0.5033], ["N", 0.5, 0.8333, 0.5033], ["N", 0.5, 0.3333, 0.5033], ["N", 0.6667, 0.6667, 0.5033], ["N", 0.8333, 1.0, 0.5033], ["N", 0.6667, 0.1667, 0.5033], ["N", 0.8333, 0.5, 0.5033], ["N", 0.0, 0.8333, 0.5033], ["N", 1.0, 0.3333, 0.5033], ["Ga", 0.1667, 0.6667, 0.4589], ["Ga", 0.3333, 1.0, 0.4589], ["Ga", 0.1667, 0.1667, 0.4589], ["Ga", 0.3333, 0.5, 0.4589], ["Ga", 0.5, 0.8333, 0.4589], ["Ga", 0.5, 0.3333, 0.4589], ["Ga", 0.6667, 0.6667, 0.4589], ["Ga", 0.8333, 1.0, 0.4589], ["Ga", 0.6667, 0.1667, 0.4589], ["Ga", 0.8333, 0.5, 0.4589], ["Ga", 0.0, 0.8333, 0.4589], ["Ga", 1.0, 0.3333, 0.4589], ["N", 0.0, 0.5, 0.4445], ["N", 0.1667, 0.8333, 0.4445], ["N", 0.0, 0.0, 0.4445], ["N", 0.1667, 0.3333, 0.4445], ["N", 0.3333, 0.6667, 0.4445], ["N", 0.3333, 0.1667, 0.4445], ["N", 0.5, 0.5, 0.4445], ["N", 0.6667, 0.8333, 0.4445], ["N", 0.5, 0.0, 0.4445], ["N", 0.6667, 0.3333, 0.4445], ["N", 0.8333, 0.6667, 0.4445], ["N", 0.8333, 0.1667, 0.4445], ["Ga", 0.0, 0.5, 0.4001], ["Ga", 0.1667, 0.8333, 0.4001], ["Ga", 0.0, 0.0, 0.4001], ["Ga", 0.1667, 0.3333, 0.4001], ["Ga", 0.3333, 0.6667, 0.4001], ["Ga", 0.3333, 0.1667, 0.4001], ["Ga", 0.5, 0.5, 0.4001], ["Ga", 0.6667, 0.8333, 0.4001], ["Ga", 0.5, 0.0, 0.4001], ["Ga", 0.6667, 0.3333, 0.4001], ["Ga", 0.8333, 0.6667, 0.4001], ["Ga", 0.8333, 0.1667, 0.4001], ["N", 0.1667, 0.6667, 0.3856], ["N", 0.3333, 1.0, 0.3856], ["N", 0.1667, 0.1667, 0.3856], ["N", 0.3333, 0.5, 0.3856], ["N", 0.5, 0.8333, 0.3856], ["N", 0.5, 0.3333, 0.3856], ["N", 0.6667, 0.6667, 0.3856], ["N", 0.8333, 1.0, 0.3856], ["N", 0.6667, 0.1667, 0.3856], ["N", 0.8333, 0.5, 0.3856], ["N", 0.0, 0.8333, 0.3856], ["N", 1.0, 0.3333, 0.3856], ["H", 0.3333, 1.0, 0.3625], ["H", 0.1667, 0.1667, 0.3625], ["H", 0.3333, 0.5, 0.3625], ["H", 0.5, 0.8333, 0.3625], ["H", 0.6667, 0.6667, 0.3625], ["H", 0.6667, 0.1667, 0.3625], ["H", 0.8333, 0.5, 0.3625], ["H", 0.0, 0.8333, 0.3625], ["H", 1.0, 0.3333, 0.3625], ["Ga", 0.0026, 0.5007, 0.0038], ["Ga", 0.1753, 0.8414, 0.0003], ["Ga", 0.9999, 0.9985, 0.0018], ["Ga", 0.1673, 0.3367, 0.9991], ["Ga", 0.3392, 0.6683, 0.9989], ["Ga", 0.3354, 0.166, 0.9989], ["Ga", 0.4982, 0.4968, 0.9994], ["Ga", 0.6682, 0.8325, 0.9998], ["Ga", 0.5065, 0.0037, 0.9996], ["Ga", 0.6671, 0.3346, 0.0003], ["Ga", 0.8357, 0.6677, 0.9996], ["Ga", 0.8377, 0.1725, 0.9998], ["N", 0.173, 0.6714, 0.0141], ["N", 0.3407, 0.0039, 0.0147], ["N", 0.1682, 0.1682, 0.0138], ["N", 0.3345, 0.5006, 0.0145], ["N", 0.5039, 0.8357, 0.0142], ["N", 0.5001, 0.3326, 0.0148], ["N", 0.6662, 0.6647, 0.0139], ["N", 0.8333, 0.0021, 0.0141], ["N", 0.6704, 0.1701, 0.0146], ["N", 0.8336, 0.5005, 0.0148], ["N", 0.0048, 0.8346, 0.0152], ["N", 0.0031, 0.3347, 0.0159], ["Ga", 0.1687, 0.6682, 0.0586], ["Ga", 0.3346, 0.001, 0.0587], ["Ga", 0.1674, 0.1675, 0.0583], ["Ga", 0.3334, 0.5, 0.0584], ["Ga", 0.5005, 0.8337, 0.0584], ["Ga", 0.4997, 0.3332, 0.0586], ["Ga", 0.6662, 0.666, 0.0583], ["Ga", 0.8329, 0.0004, 0.0586], ["Ga", 0.667, 0.1671, 0.0586], ["Ga", 0.8325, 0.5, 0.059], ["Ga", 0.0007, 0.8332, 0.059], ["Ga", 0.0006, 0.3327, 0.0594], ["N", 0.0, 0.5, 0.0733], ["N", 0.1667, 0.8333, 0.0733], ["N", 0.0, 0.0, 0.0733], ["N", 0.1667, 0.3333, 0.0733], ["N", 0.3333, 0.6667, 0.0733], ["N", 0.3333, 0.1667, 0.0733], ["N", 0.5, 0.5, 0.0733], ["N", 0.6667, 0.8333, 0.0733], ["N", 0.5, 0.0, 0.0733], ["N", 0.6667, 0.3333, 0.0733], ["N", 0.8333, 0.6667, 0.0733], ["N", 0.8333, 0.1667, 0.0733], ["Ga", 0.0, 0.5, 0.1176], ["Ga", 0.1667, 0.8333, 0.1176], ["Ga", 0.0, 0.0, 0.1176], ["Ga", 0.1667, 0.3333, 0.1176], ["Ga", 0.3333, 0.6667, 0.1176], ["Ga", 0.3333, 0.1667, 0.1176], ["Ga", 0.5, 0.5, 0.1176], ["Ga", 0.6667, 0.8333, 0.1176], ["Ga", 0.5, 0.0, 0.1176], ["Ga", 0.6667, 0.3333, 0.1176], ["Ga", 0.8333, 0.6667, 0.1176], ["Ga", 0.8333, 0.1667, 0.1176], ["N", 0.1667, 0.6667, 0.1321], ["N", 0.3333, 1.0, 0.1321], ["N", 0.1667, 0.1667, 0.1321], ["N", 0.3333, 0.5, 0.1321], ["N", 0.5, 0.8333, 0.1321], ["N", 0.5, 0.3333, 0.1321], ["N", 0.6667, 0.6667, 0.1321], ["N", 0.8333, 1.0, 0.1321], ["N", 0.6667, 0.1667, 0.1321], ["N", 0.8333, 0.5, 0.1321], ["N", 0.0, 0.8333, 0.1321], ["N", 1.0, 0.3333, 0.1321], ["Ga", 0.1667, 0.6667, 0.1764], ["Ga", 0.3333, 1.0, 0.1764], ["Ga", 0.1667, 0.1667, 0.1764], ["Ga", 0.3333, 0.5, 0.1764], ["Ga", 0.5, 0.8333, 0.1764], ["Ga", 0.5, 0.3333, 0.1764], ["Ga", 0.6667, 0.6667, 0.1764], ["Ga", 0.8333, 1.0, 0.1764], ["Ga", 0.6667, 0.1667, 0.1764], ["Ga", 0.8333, 0.5, 0.1764], ["Ga", 0.0, 0.8333, 0.1764], ["Ga", 1.0, 0.3333, 0.1764], ["N", 0.0, 0.5, 0.1909], ["N", 0.1667, 0.8333, 0.1909], ["N", 0.0, 0.0, 0.1909], ["N", 0.1667, 0.3333, 0.1909], ["N", 0.3333, 0.6667, 0.1909], ["N", 0.3333, 0.1667, 0.1909], ["N", 0.5, 0.5, 0.1909], ["N", 0.6667, 0.8333, 0.1909], ["N", 0.5, 0.0, 0.1909], ["N", 0.6667, 0.3333, 0.1909], ["N", 0.8333, 0.6667, 0.1909], ["N", 0.8333, 0.1667, 0.1909], ["Ga", 0.0, 0.5, 0.2353], ["Ga", 0.1667, 0.8333, 0.2353], ["Ga", 0.0, 0.0, 0.2353], ["Ga", 0.1667, 0.3333, 0.2353], ["Ga", 0.3333, 0.6667, 0.2353], ["Ga", 0.3333, 0.1667, 0.2353], ["Ga", 0.5, 0.5, 0.2353], ["Ga", 0.6667, 0.8333, 0.2353], ["Ga", 0.5, 0.0, 0.2353], ["Ga", 0.6667, 0.3333, 0.2353], ["Ga", 0.8333, 0.6667, 0.2353], ["Ga", 0.8333, 0.1667, 0.2353], ["N", 0.1667, 0.6667, 0.2498], ["N", 0.3333, 1.0, 0.2498], ["N", 0.1667, 0.1667, 0.2498], ["N", 0.3333, 0.5, 0.2498], ["N", 0.5, 0.8333, 0.2498], ["N", 0.5, 0.3333, 0.2498], ["N", 0.6667, 0.6667, 0.2498], ["N", 0.8333, 1.0, 0.2498], ["N", 0.6667, 0.1667, 0.2498], ["N", 0.8333, 0.5, 0.2498], ["N", 0.0, 0.8333, 0.2498], ["N", 1.0, 0.3333, 0.2498], ["H", 0.3333, 1.0, 0.2729], ["H", 0.1667, 0.1667, 0.2729], ["H", 0.3333, 0.5, 0.2729], ["H", 0.5, 0.8333, 0.2729], ["H", 0.6667, 0.6667, 0.2729], ["H", 0.6667, 0.1667, 0.2729], ["H", 0.8333, 0.5, 0.2729], ["H", 0.0, 0.8333, 0.2729], ["H", 1.0, 0.3333, 0.2729], ["O", 0.665, 0.2578, 0.8051], ["O", 0.0049, 0.1369, 0.9012], ["O", 0.4426, 0.0049, 0.6749], ["Ti", 0.9692, 0.4497, 0.7572], ["Sc", 0.4398, 0.1739, 0.8221], ["Ti", 0.3201, 0.0065, 0.9274], ["N", 0.3, 0.2967, 0.9039], ["N", 0.4283, 0.5032, 0.85], ["Ti", 0.328, 0.0107, 0.701], ["O", 0.9252, 0.5341, 0.7879], ["N", 0.5048, 0.8422, 0.767], ["O", 0.9603, 0.8132, 0.835], ["Sc", 0.9861, 0.4743, 0.8742], ["Sc", 0.7722, 0.5928, 0.8855], ["N", 0.2944, 0.2151, 0.8447], ["N", 0.16, 0.5158, 0.907], ["O", 0.5602, 0.6731, 0.73], ["Ti", 0.2925, 0.6859, 0.8875], ["Ti", 0.5401, 0.6912, 0.8595], ["N", 0.326, 0.1522, 0.9556], ["O", 0.972, 0.6424, 0.8993], ["O", 0.8473, 0.5083, 0.8532], ["O", 0.8715, 0.3367, 0.9077], ["N", 0.0384, 0.1727, 0.7294], ["Ti", 0.1462, 0.1732, 0.6958], ["O", 0.1457, 0.4803, 0.7355], ["O", 0.3793, 0.6714, 0.9581], ["Sc", 0.0736, 0.8228, 0.8719], ["Sc", 0.5239, 0.848, 0.9338], ["Sc", 0.7337, 0.4624, 0.8166], ["O", 0.3048, 0.8652, 0.7289], ["O", 0.3609, 0.5254, 0.7831], ["O", 0.1734, 0.0341, 0.7276], ["Ti", 0.4919, 0.3136, 0.9364], ["N", 0.155, 0.3399, 0.9558], ["O", 0.0117, 0.5092, 0.9616], ["Ti", 0.31, 0.8363, 0.8348], ["Ti", 0.8276, 0.452, 0.6999], ["Sc", 0.5368, 0.5247, 0.7624], ["N", 0.4154, 0.7464, 0.844], ["O", 0.6424, 0.3229, 0.9582], ["O", 0.9866, 0.99, 0.9594], ["Ti", 0.1688, 0.1503, 0.8777], ["Ti", 0.0953, 0.996, 0.8143], ["Sc", 0.2973, 0.3731, 0.8172], ["N", 0.1542, 0.1619, 0.7815], ["N", 0.0805, 0.8614, 0.7774], ["N", 0.9928, 0.06, 0.8405], ["O", 0.4924, 0.162, 0.9129], ["O", 0.854, 0.8019, 0.9009], ["N", 0.1631, 0.336, 0.677], ["O", 0.7064, 0.8173, 0.6761], ["O", 0.4479, 0.3279, 0.7873], ["Ti", 0.84, 0.8286, 0.9406], ["Ti", 0.4798, 0.3435, 0.7032], ["O", 0.6809, 0.8291, 0.957], ["O", 0.4462, 0.1723, 0.7256], ["Ti", 0.9719, 0.2076, 0.8204], ["N", 0.183, 0.0036, 0.901], ["N", 0.3373, 0.3365, 0.7318], ["O", 0.8253, 0.3449, 0.7334], ["O", 0.3098, 0.6493, 0.681], ["Ti", 0.9919, 0.7563, 0.7036], ["Ti", 0.8063, 0.8412, 0.8301], ["N", 0.9757, 0.6164, 0.7316], ["Ti", 0.7735, 0.9904, 0.6987], ["Ti", 0.2542, 0.8774, 0.7688], ["Ti", 0.4466, 0.3697, 0.8711], ["Sc", 0.4453, 0.7797, 0.7215], ["O", 0.7046, 0.6632, 0.8506], ["O", 0.2671, 0.7567, 0.7965], ["O", 0.6951, 0.0254, 0.9079], ["O", 0.7659, 0.0717, 0.7975], ["O", 0.0103, 0.3219, 0.7799], ["Ti", 0.4347, 0.7093, 0.7984], ["Ti", 0.8344, 0.0675, 0.88], ["O", 0.9021, 0.8023, 0.7328], ["Ti", 0.6557, 0.6389, 0.6982], ["O", 0.8508, 0.217, 0.9591], ["O", 0.8141, 0.9661, 0.7397], ["O", 0.3506, 0.8467, 0.9105], ["Ti", 0.693, 0.9076, 0.7744], ["N", 0.9838, 0.4763, 0.6777], ["N", 0.6238, 0.763, 0.8057], ["O", 0.7185, 0.8992, 0.859], ["O", 0.893, 0.9205, 0.7895], ["O", 0.1215, 0.3567, 0.8354], ["O", 0.3207, 0.1758, 0.6768], ["O", 0.0027, 0.0187, 0.6769], ["O", 0.7309, 0.5961, 0.7824], ["Ti", 0.0165, 0.3758, 0.9369], ["O", 0.4694, 0.456, 0.958], ["O", 0.3602, 0.0547, 0.7813], ["N", 0.5136, 0.4993, 0.6769], ["O", 0.8242, 0.1396, 0.6758], ["O", 0.6607, 0.3407, 0.6782], ["Sc", 0.0289, 0.6791, 0.9415], ["O", 0.2226, 0.9548, 0.8353], ["Ti", 0.9154, 0.6852, 0.7665], ["Ti", 0.3344, 0.1942, 0.7574], ["Sc", 0.3347, 0.4974, 0.9319], ["O", 0.6346, 0.4826, 0.725], ["O", 0.5697, 0.3458, 0.8461], ["Sc", 0.6884, 0.186, 0.9313], ["Ti", 0.0033, 0.9974, 0.7521], ["O", 0.4696, 0.6812, 0.9001], ["O", 0.1932, 0.8531, 0.9579], ["O", 0.1547, 0.8589, 0.6783], ["O", 0.5882, 0.4505, 0.9033], ["O", 0.53, 0.0082, 0.9577], ["O", 0.4919, 0.0253, 0.8369], ["Sc", 0.1461, 0.1583, 0.9387], ["Ti", 0.148, 0.3108, 0.7546], ["N", 0.8584, 0.6877, 0.9574], ["Ti", 0.6772, 0.1253, 0.825], ["Ti", 0.1485, 0.4836, 0.6936], ["N", 0.8358, 0.6417, 0.6803], ["N", 0.1709, 0.707, 0.8606], ["O", 0.6018, 0.9468, 0.7075], ["N", 0.8407, 0.203, 0.8507]]}, "definitions": "The barrier for holes is the channel's valence edge less the insulator's, and that for electrons is the insulator's conduction edge less the channel's. By our own rule, the glass's valence edge passes over one filled level for every 20 anions, which in oxides usually puts it 0.2 to 0.7 eV under the highest, and with nitrogen can put it further. Its conduction edge passes over up to as many empty levels that are spread over fewer than ten atoms.", "run_times": ["r²SCAN and HSE06 on the channel's crystal (4 atoms): 11 s on 16 vCPUs (Intel Xeon).", "melt, quench and vibrations of the glass with PET-MAD, 6 runs (107 atoms): 2,523 to 2,847 s each on 4 vCPUs (AMD EPYC).", "r²SCAN relaxation of the glass in the DFT code, 6 runs (107 atoms): 175 to 436 s each on 16 vCPUs (AMD EPYC).", "levels of the glass in the DFT code, once with HSE06 and twice with dielectric-dependent PBE0, 6 runs (107 atoms): 275 to 639 s each on 16 vCPUs (AMD EPYC, Intel Xeon).", "melt and quench of the insulator on the channel with PET-MAD, 10 runs (288 atoms): 622 to 2,831 s each on 16 vCPUs (AMD EPYC, Intel Xeon).", "r²SCAN relaxation of the stack in the DFT code, 10 runs (378 atoms): 328 to 604 s each on 16 vCPUs (AMD EPYC)."]}